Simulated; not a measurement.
{"formula": "K2TlInCl6", "space_group": "R3", "property": "electric field gradients and quadrupole couplings", "method": {"name": "r²SCAN+rVV10", "program": "dft", "known_error": "In our tests on 74 crystals, 83 quadrupole couplings of various elements lay typically 10% from the measured ones, and within 25% four times in five, though small ones can be far off."}, "notes": ["The gradients are for atoms at rest. Vzz is the tensor's principal value of largest size. A coupling is the size of eQVzz/h, for the isotope's tabulated quadrupole moment Q (Stone, IAEA, INDC(NDS)-0833, 2021). A site's number counts its element's sites in the structure's order.", "Spin–orbit coupling is left out, which can move the gradients at and beside Tl and In. In our tests it moved some heavy elements' by next to nothing, and Bi's in Bi₂Se₃ by over half.", "We haven't compared a gradient at Tl with measurement, so the known error doesn't cover it.", "The remaining notes are on the crystal's structure and ground state.", "Without spin–orbit coupling, the gap in r²SCAN+rVV10 of a halide of Tl or Pb is typically about 10% too narrow."], "structure": {"cell": {"a": 7.591, "c": 18.61}, "sites": [["K", "3a", 0, 0, 0], ["K", "3a", 0, 0, 0.4876], ["Tl", "3a", 0, 0, 0.2133], ["In", "3a", 0, 0, 0.7047], ["Cl", "9b", 0.035, 0.4139, 0.4451], ["Cl", "9b", 0.0807, 0.6939, 0.2888]], "relaxed_in": "r²SCAN+rVV10", "starting_structure": "a calculated one from the Alexandria database"}, "values": {"sites": {"K1": {"Vzz_1e21_V_per_m2": 1.58, "asymmetry": 0.0, "isotope": "39K", "quadrupole_coupling_size_MHz": 2.3, "highest_NQR_line_MHz": 1.15}, "K2": {"Vzz_1e21_V_per_m2": 0.63, "asymmetry": 0.0, "isotope": "39K", "quadrupole_coupling_size_MHz": 0.923, "highest_NQR_line_MHz": 0.461}, "Tl": {"Vzz_1e21_V_per_m2": 3.35, "asymmetry": 0.0}, "In": {"Vzz_1e21_V_per_m2": 0.36, "asymmetry": 0.0, "isotope": "115In", "quadrupole_coupling_size_MHz": 6.8, "highest_NQR_line_MHz": 1.13}, "Cl1": {"Vzz_1e21_V_per_m2": 12.1, "asymmetry": 0.09, "Vzz_axis": "towards a neighbouring In", "isotope": "35Cl", "quadrupole_coupling_size_MHz": 23.9, "highest_NQR_line_MHz": 12.0}, "Cl2": {"Vzz_1e21_V_per_m2": 11.0, "asymmetry": 0.04, "Vzz_axis": "towards a neighbouring In", "isotope": "35Cl", "quadrupole_coupling_size_MHz": 21.6, "highest_NQR_line_MHz": 10.8}}}, "ground_state": {"method": "r²SCAN+rVV10", "program": "dft", "energy_above_hull_meV_per_atom": 48, "magnetic_order": "none"}, "notes_on_the_results": {"notes": ["By Löwdin's projections, Cl1's p orbital along the axis of Vzz holds 1.69 electrons, and the two across it 1.93 each on average; Cl2's p orbital along the axis of Vzz holds 1.70 electrons, and the two across it 1.92 each on average. These counts move charge from anions to cations, so they compare only between sites with like neighbours, and to about 0.03 electron. In our tests such counts followed large changes of a gradient, but not always those of about 10%."]}, "run_times": {"this_property": ["r²SCAN+rVV10 single point with electric field gradients (10 atoms, 5×5×5 k-mesh): 12 s on 4 vCPUs (AMD EPYC).", "r²SCAN+rVV10 single point (10 atoms, 5×5×5 k-mesh): 38 s on 4 vCPUs (Intel Xeon).", "Together these used 3.3 vCPU-minutes."]}}